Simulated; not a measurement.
{"formula": "Cu2Cd0.25Mn0.75SiS4", "space_group": "Pmn2_1", "property": "random alloy", "of": {"alloy": "Cu2Cd1-xMnxSiS4", "x": 0.75}, "method": {"name": "r²SCAN on a special quasirandom cell of 128 atoms, at 0 K and without the entropy of mixing; the gap is HSE06's without spin–orbit coupling, from that cell's highest filled level to its lowest empty one", "program": "The DFT code, and icet 4.0 for the arrangement", "known_error": "In our tests on 44 magnetic insulators of 3d metals, HSE06 missed the measured gap, mostly an edge of absorption, by 0.7 eV on average, and was usually too wide."}, "notes": ["The gap is that of one small arrangement, whose outermost levels may lie on a few atoms, so it can differ in a larger cell.", "In our tests two codes' mixing energies differed by up to 1.3 meV per atom, which here would be 0.06 eV in the interaction parameter.", "Without a U, r²SCAN's gap in a compound with moments on an open d shell can be several times too narrow, or missing.", "r²SCAN can choose the wrong magnetic order for an end member, or give one to a crystal that really has none.", "The cell holds only 4 Cd atoms, so it is a rough stand-in for a random alloy.", "The distances are means over each shared site's 4 nearest atoms."], "values": {"band_gap_eV": 2.77, "mixing_energy_meV_per_atom": 0.9, "interaction_parameter_eV_per_shared_site": 0.039, "formation_energy_eV_per_atom": -0.695, "net_spin_moment_μB_per_atom": 0.0, "mean_sizes_of_spin_moments_in_atomic_spheres_μB": {"Mn": 4.18}, "density_g_per_cm3": 3.94, "volume_Å3_per_atom": 18.57, "volume_above_vegards_law_percent": 0.0, "mean_nearest_neighbour_distances_Å": {"Cd–S": 2.53, "Mn–S": 2.43}}, "structure": {"cell": {"a": 7.519, "b": 6.393, "c": 6.181}, "sites": [["Cu", "4b", 0.2488, 0.1757, 0], [{"Cd": 0.25, "Mn": 0.75}, "2a", 0, 0.3447, 0.4928], ["Si", "2a", 0, 0.6771, 0.9915], ["S", "2a", 0, 0.357, 0.8889], ["S", "2a", 0, 0.6949, 0.338], ["S", "4b", 0.2293, 0.8372, 0.8685]], "relaxed_in": "r²SCAN", "starting_structure": "one between the relaxed Cu2CdSiS4 and Cu2MnSiS4, both begun in the structure of Cu2CdSiS4, which is a calculated one from the Materials Project"}, "ground_state": {"method": "r²SCAN", "program": "dft", "energy_above_hull_meV_per_atom": 1}, "notes_on_the_results": {"notes": ["The cell's spins were started in the antiferromagnetic order that was found for Cu2MnSiS4. No other start was tried, so a lower state may exist, and a real alloy's spins may be disordered. The mixing energy is taken from each end member's own lowest state, which for Cu2CdSiS4 has no moments.", "The structure is the supercell's average, in Cu2CdSiS4's symmetry, and the atoms lie up to 0.10 Å from its sites. A learned potential took the relaxation's first steps, and DFT finished it.", "The formation energy is relative to fcc Cu, antiferromagnetic δ-Mn (lower in r²SCAN than its usual form), hcp Cd, diamond Si and orthorhombic S₈."]}, "run_times": {"this_property": ["r²SCAN single point, 2 runs (16 atoms): 42 s (36 k-points, spin-polarised) and 49 s (120 k-points) on 4 vCPUs (Intel Xeon).", "r²SCAN relaxation (16 atoms, 36 k-points, 5 steps): 17 s on 4 vCPUs (AMD EPYC).", "r²SCAN single point with band energies (16 atoms, 36 k-points, bands at 72 k-points): 19 s on 16 vCPUs (Intel Xeon).", "r²SCAN single point with band energies (16 atoms, 36 k-points, bands at 4 k-points): 21 s on 4 vCPUs (Intel Xeon).", "The learned potential PET-OMat, first guess at the structure, which DFT may not use (16 atoms): 7 s on 4 vCPUs (Intel Xeon).", "r²SCAN single point, 12 runs (spin-polarised): from 18 s (16 atoms, 24 k-points, light settings) to 56 s (32 atoms, 12 k-points, light settings) on 4 vCPUs (Intel Xeon), summing to 6.6 min.", "r²SCAN single point, 6 runs (spin-polarised): from 15 s (32 atoms, 16 k-points, light settings) to 5.2 min (128 atoms, 18 k-points) on 16 vCPUs, summing to 7.2 min.", "r²SCAN relaxation, 3 runs (spin-polarised): from 9 s (16 atoms, 24 k-points, 5 steps) to 2.8 min (128 atoms, 6 k-points, 4 steps) on 16 vCPUs, summing to 3.1 min.", "r²SCAN single point with band energies, 5 runs (spin-polarised): from 92 s (32 atoms, 80 k-points, bands at 20 k-points) to 18 min (128 atoms, 18 k-points, bands at 35 k-points) on 16 vCPUs (Intel Xeon), summing to 56 min.", "The learned potential PET-OMat, relaxations of the shaken end members, with the choice of their supercell (128 atoms): 60 s on 4 vCPUs (AMD EPYC).", "icet and the learned potential PET-OMat, search for a special quasirandom structure, and its relaxation to start DFT from (128 atoms): 57 s on 4 vCPUs (AMD EPYC).", "HSE06 single point with band energies (128 atoms, 4 k-points, bands at 2 k-points, spin-polarised): 10 min on 32 vCPUs (AMD EPYC).", "Together these used 24 vCPU-hours.", "Its runs, timed or not, include those on its pure end members."]}}